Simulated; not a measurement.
{"fragment": "CH2OH", "formula": "CH3O", "face": "TaSi₂(10-12)", "about": "Part of a network of reactions for the thermal atomic layer deposition of TaSi2 on itself. The slab was cut from the crystal at rev-vdW-DF2's lattice (a = 4.800, c = 6.586 Å), and is 7.6 Å thick, with its lowest 52% of atoms held and Si outermost. In rev-vdW-DF2 it had the lowest surface energy of 24 endings of 6 low-index faces that aren't polar, each in its smallest cell, at chemical potentials midway between those of the film's equilibria with its two neighbouring solids. In rev-vdW-DF2's tests of this slab with Cl, CO and an adatom, a finer k-mesh than the energies' moved an energy of adsorption by up to 0.009 eV (0.6%), a wider cell (where the site was the same) by 0.01 eV (0.7%), and more held layers by 0.06 eV (3.8%), where the percentages are of those energies' mean size.", "method": "Plane-wave PAW DFT. rev-vdW-DF2 made the structures and vibrations, from starts that learned potentials proposed, and r²SCAN+rVV10, optB88-vdW and RPBE are single points on those structures. optB88-vdW is close kin to rev-vdW-DF2, so their agreement shows little, and RPBE has no dispersion, so it binds large fragments too weakly. A star marks what is adsorbed. Each fragment is alone in its cell on a clean face, where a film that grows is crowded and rough. Energies are electronic, with no zero-point energy unless they say so. The slab is Ta27Si60, with its lowest 45 atoms held, in a cell of 1.53 nm² by 22.5 Å, with a dipole correction. Its k-mesh is 2×2 shifted for structures and 3×3 shifted for energies, which are extrapolated from a Gaussian smearing of 0.2 eV. Each energy had a search for lower electronic states. rev-vdW-DF2's also tested for a magnet, and the other methods have spin only where it found one. Free molecules and solids were relaxed in rev-vdW-DF2 too, in cells and meshes of their own, and each method has one cutoff for them and the slab. Atoms count as bonded within 1.22 times the sum of their covalent radii plus 0.1 Å, and hollows of different stacking aren't told apart. Wavenumbers are with the slab held still, so by the reduced mass the stretch of a bond to one of its atoms is too low, by up to about half where that atom is much the lighter.", "search": "The learned potential PET-MAD relaxed 40 starts, which were made by docking it at random sites. It then tried 16 changes to the lowest. Another learned potential relaxed 96 more starts. DFT relaxed 3 of the proposed structures.", "known_errors": ["Against 9 binding energies of H, O and small molecules on Ru, Rh and Ir, derived from measurements, the mean absolute error was 0.33 eV (29% of the mean size) in rev-vdW-DF2, 0.49 (43%) in r²SCAN+rVV10, 0.33 (29%) in optB88-vdW and 0.29 (25%) in RPBE. In rev-vdW-DF2, all of them were too strong. RPBE's error is mostly that of NH₃ and two alkanes, which it binds too weakly or not at all. In rev-vdW-DF2, 7 differences between them of over 0.2 eV (0.61 on average) were 25% off, and 100% had the right sign. So rev-vdW-DF2 missed our pass mark (0.2 eV and 25%, with differences under 50% off and 85% right in sign). Trends between faces are barely tested. No measured case had a halogen, a precursor or a large ligand, or was on Mo or a compound.", "A random 75 early fragments were searched again, about three times as hard and from another seed. In rev-vdW-DF2 that found a state over 0.1 eV lower (3% of a mean formation energy) in 6 of them, by at most 0.8 eV. The larger ones among them had had about 50 to 65 starts on PET-MAD, where later ones have 112."], "formation_energy_eV": {"reaction": "CH4(g) + H2O(g) → CH2OH* + 1.5 H2(g)", "rev-vdW-DF2": 0.62, "r²SCAN+rVV10": 0.61, "optB88-vdW": 0.57, "RPBE": 1.45, "range": "0.88 eV, 108% of their mean size (0.05 eV without RPBE)", "signs": "agree"}, "in_rev-vdW-DF2": {"bonded": "C to 1 Si; O to 1 Ta", "bonds_to_the_slab_Å": {"C1–Si(s)": [1.92], "O4–Ta(s)": [2.29]}, "own_bonds_Å": {"C1–H2": 1.1, "C1–H3": 1.1, "C1–O4": 1.48, "O4–H5": 0.99}, "bader_charge_e": -0.7, "bader_charges_e": {"C1": -0.24, "H2": 0.05, "H3": 0.04, "O4": -1.1, "H5": 0.55}, "work_function_eV": {"clean": 4.94, "with_it": 4.64}, "d_band_centre_of_the_bonded_atoms_when_clean_eV": 0.61, "largest_move_of_a_slab_atom_Å": 0.24, "poses_and_their_eV_above_it_on_the_structures_mesh": [["C to 1 Si; O to 1 Ta", 0.0], ["C to 1 Si; O to 1 Ta", 0.09], ["C to 1 Si; O to 1 Ta", 0.16]], "structure_Å": "C1 0.00 0.00 1.30; H2 0.85 -0.36 1.89; H3 -0.61 0.68 1.92; O4 -0.80 -1.19 0.96; H5 -1.76 -0.95 0.96; Si(s) 0.57 0.76 -0.37; Ta(s) -0.39 -1.93 -1.17"}, "run_times": ["a search for a fragment's poses with the learned potential PET-MAD (92 atoms): 179 s on 16 vCPUs (AMD EPYC).", "relaxations with a learned potential, and not DFT (92 atoms): 14 s on one shared H100.", "rev-vdW-DF2 relaxation of a slab, 4 runs (87 to 92 atoms): 36 to 553 s each on 16 vCPUs (AMD EPYC, Intel Xeon).", "rev-vdW-DF2 single point on a slab, with a search for lower electronic states, 3 runs (87 to 92 atoms): 24 to 297 s each on 16 vCPUs (AMD EPYC).", "r²SCAN+rVV10 single point on a slab, with a search for lower electronic states, 2 runs (87 to 92 atoms): 109 to 216 s each on 16 vCPUs (AMD EPYC).", "optB88-vdW single point on a slab, with a search for lower electronic states, 2 runs (87 to 92 atoms): 45 to 75 s each on 16 vCPUs (AMD EPYC).", "RPBE single point on a slab, with a search for lower electronic states, 2 runs (87 to 92 atoms): 39 to 55 s each on 16 vCPUs (AMD EPYC).", "rev-vdW-DF2 force constants of an adsorbate by finite differences in the DFT code (92 atoms): 2,056 s on 16 vCPUs (Intel Xeon)."]}